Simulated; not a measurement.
{"formula": "Mg2Pd3Cu", "space_group": "P-3m1", "property": "surface energy and work function", "of": {"face": "(1 0 -1 0)", "termination": "MgPd, with PdCu at 1.26 Å beneath it as cut"}, "method": {"name": "r²SCAN on a slab", "program": "dft", "known_error": "In our r²SCAN tests, work functions were 0.2 eV too low on average and up to 0.7 (37 faces of 16 crystals), and five elements' mean surface energies within 21% of measurement; compounds' are untested."}, "notes": ["The surface stress is rough: in our test on one face of a metal, it went from 0.8 to 1.9 N/m with the mesh and the thickness.", "The slab is bare and stoichiometric. A learned potential (PET-OMat) chose its cut and starting positions, from which r²SCAN relaxed it. A reconstruction may have been missed, and no other thickness was tried."], "structure": {"cell": {"a": 4.359, "c": 5.333}, "sites": [["Mg", "2d", "1/3", "2/3", 0.1768], ["Pd", "1a", 0, 0, 0], ["Pd", "2d", "1/3", "2/3", 0.6664], ["Cu", "1b", 0, 0, 0.5]], "relaxed_in": "r²SCAN", "starting_structure": "a calculated one from the Alexandria database", "slab": {"atoms": 24, "thickness_A": 15.1, "surface_cell": {"a": 4.36, "b": 5.33, "gamma": 90.0}}}, "values": {"surface_energy_J_per_m2": 1.47, "work_function_eV": 3.87, "tensile_surface_stress_averaged_over_directions_N_per_m": 2.0, "outer_atoms_move_out_from_slab_middle_A": {"Mg": 0.03, "Pd": -0.21}}, "ground_state": {"method": "r²SCAN", "program": "dft", "energy_above_hull_meV_per_atom": 0, "magnetic_order": "none"}, "notes_on_the_results": {"notes": ["The cut breaks 25.8 Mg–Pd (2.65 to 2.69 Å), 17.2 Pd–Pd (3.08 Å), 8.6 Mg–Cu (3.05 Å), 8.6 Mg–Mg (3.14 Å) and 8.6 Pd–Cu (2.67 Å) bonds per nm², for the two new faces together.", "Another cut of this face gives 1.51 J/m²."]}, "run_times": {"this_property": ["The learned potential PET-OMat, first guess at the structure, which DFT may not use (6 atoms): 7 s on 4 vCPUs (AMD EPYC).", "The learned potential PET-OMat, screening and relaxations of candidate slabs, 4 runs (at most 112 atoms): from 22 s (1 face) to 3.1 min (14 faces) on 16 vCPUs (AMD EPYC), summing to 4.4 min.", "r²SCAN relaxation in a fixed cell, 5 runs (cell with vacuum): from 26 s (18 atoms, 81 k-points, 5 steps) to 86 s (48 atoms, 35 k-points, 4 steps) on 16 vCPUs (Intel Xeon), summing to 4.1 min.", "r²SCAN single point, 7 runs: from 21 s (18 atoms, 169 k-points, cell with vacuum) to 3.1 min (48 atoms, 77 k-points, cell with vacuum) on 16 vCPUs (Intel Xeon), summing to 11 min.", "r²SCAN single point, 3 runs (6 atoms): from 33 s (13×13×13 k-mesh) to 3.0 min (2,640 k-points) on 4 vCPUs (Intel Xeon), summing to 6.3 min.", "Together these used 5.5 vCPU-hours.", "These runs were for 5 cuts of its faces together."]}}